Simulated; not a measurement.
{"formula": "AgAuI2Cl2", "space_group": "C2/c", "property": "effective masses", "method": {"name": "r²SCAN+rVV10 without spin–orbit coupling or phonons, as the bare bands' conductivity masses, averaged over each edge's carriers at 300 K", "program": "The DFT code and BoltzTraP2 26.3.1", "known_error": "We have no test on the edges of a gap that may lie between d levels, whose masses depend strongly on the functional."}, "notes": ["The layers lie in the bc plane.", "A carrier's mass is the harmonic mean over directions.", "The distance to the next band is the least at one k-point, among the states within 0.1 eV of the edge.", "Spin–orbit coupling on its heavy atoms can change the masses markedly.", "Coordinates of k are in the reciprocal axes of the conventional cell.", "The remaining notes are on the crystal's structure and ground state.", "r²SCAN+rVV10 puts Cu's and Ag's filled d levels too high, so such a compound's gap is typically 1 to 2 eV too narrow, and can close."], "caution": "Some of these results are doubtful; see the notes after them.", "values": {"electron_mass_mₑ": 1.2, "electron_masses_by_direction_mₑ": {"at 9° from the normal to the bc plane": 0.73, "at 9° from c": 1.1, "along b": 3.7}, "electron_mass_within_layers_mₑ": 1.7, "electron_density_of_states_mass_mₑ": 1.9, "effective_density_of_conduction_states_at_300_K_per_cm3": 6.4e+19, "conduction_bottom_at": "near k = (1, 0.1, 0)", "distance_to_the_next_conduction_band_eV": 0.16, "hole_mass_mₑ": 2.2, "hole_masses_by_direction_mₑ": {"at 13° from c": 1.3, "at 13° from the normal to the bc plane": 2.2, "along b": 7.8}, "hole_mass_within_layers_mₑ": 2.2, "hole_density_of_states_mass_mₑ": 4.6, "effective_density_of_valence_states_at_300_K_per_cm3": 2.5e+20, "valence_top_at": "near k = (0, 0.19, 0)", "distance_to_the_next_valence_band_eV": 0.11}, "structure": {"cell": {"a": 13.252, "b": 4.388, "c": 13.389, "beta": 114.53}, "sites": [["Ag", "4e", 0, 0.4456, 0.25], ["Au", "4a", 0, 0, 0], ["I", "8f", 0.1433, 0.3597, 0.6551], ["Cl", "8f", 0.1124, 0.0243, 0.4057]], "relaxed_in": "r²SCAN+rVV10", "starting_structure": "a calculated one, made by putting other elements into a structure from the Materials Project or the Crystallography Open Database and relaxing it with the learned potential PET-OMat"}, "ground_state": {"method": "r²SCAN+rVV10", "program": "dft", "energy_above_hull_meV_per_atom": 5, "magnetic_order": "none"}, "notes_on_the_results": {"notes": ["HSE06 puts the conduction bottom at zone-boundary point k = (1, 0, 0), so the electrons' masses may differ from these.", "The gap of these bands, 0.82 eV, is well under HSE06's with spin–orbit coupling, 1.41, so their edges may be other states than the real ones, or have other shapes."]}, "run_times": {"this_property": ["r²SCAN+rVV10 single point with band energies, 7 runs (12 atoms, 100 k-points): from 10 s (bands at 2 k-points) to 2.5 min (bands at 320 k-points) on 16 vCPUs (Intel Xeon), summing to 5.8 min.", "BoltzTraP2, band interpolation and Boltzmann transport (12 atoms, 6 bands, 630 irreducible k-points): 31 s on 4 vCPUs (AMD EPYC).", "Together these used 94 vCPU-minutes."]}}